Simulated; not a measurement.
{"formula": "LuPd2In", "space_group": "Fm-3m", "property": "surface energy and work function", "of": {"face": "(1 0 0)", "termination": "half a plane of Pd, with LuIn at 1.67 Å beneath it as cut"}, "method": {"name": "r²SCAN on a slab", "program": "dft", "known_error": "In our r²SCAN tests, work functions were 0.2 eV too low on average and up to 0.7 (37 faces of 16 crystals), and five elements' mean surface energies within 21% of measurement; compounds' are untested."}, "notes": ["The surface stress is rough: in our test on one face of a metal, it went from 0.8 to 1.9 N/m with the mesh and the thickness.", "The cut leaves half of one plane on each side, and a face that ends in a whole plane can have very different values.", "The cut breaks 18.0 Lu–Pd (2.89 Å), 18.0 Pd–In (2.89 Å), 18.0 Pd–Pd (3.33 Å) and 9.0 Lu–In (3.33 Å) bonds per nm², for the two new faces together.", "The slab is bare and stoichiometric. A learned potential (PET-OMat) chose its cut and starting positions, from which r²SCAN relaxed it. A reconstruction may have been missed, and no other thickness was tried."], "caution": "The crystal's structure or ground state is in some doubt; see the notes after the results.", "structure": {"cell": {"a": 6.663}, "sites": [["Lu", "4a", 0, 0, 0], ["Pd", "8c", 0.25, 0.25, 0.25], ["In", "4b", 0.5, 0.5, 0.5]], "relaxed_in": "r²SCAN", "starting_structure": "a calculated one from the Materials Project", "slab": {"atoms": 40, "thickness_A": 16.7, "surface_cell": {"a": 6.66, "b": 6.66, "gamma": 90.0}}}, "values": {"surface_energy_J_per_m2": 1.51, "work_function_eV": 4.22, "tensile_surface_stress_averaged_over_directions_N_per_m": 1.1, "outer_atoms_move_out_from_slab_middle_A": {"Pd": -0.25}}, "ground_state": {"method": "r²SCAN", "program": "dft", "energy_above_hull_meV_per_atom": 0, "magnetic_order": "none"}, "notes_on_the_results": {"notes": ["Another cut of this face gives 1.53 J/m², as the mean of its two sides.", "The remaining notes are on the crystal's structure and ground state.", "Learned potentials relaxed some other structures of this formula and put them higher, and DFT didn't calculate them, so one may still be lower."]}, "run_times": {"this_property": ["The learned potential PET-OMat, first guess at the structure, which DFT may not use (4 atoms): 8 s on 4 vCPUs (AMD EPYC).", "The learned potential PET-OMat, screening and relaxations of candidate slabs, 3 runs (at most 112 atoms): from 20 s (1 face) to 1.8 min (8 faces) on 16 vCPUs (AMD EPYC), summing to 2.5 min.", "r²SCAN relaxation in a fixed cell (28 atoms, 48 k-points, cell with vacuum, 4 steps): 63 s on 4 vCPUs (AMD EPYC 9R45).", "r²SCAN relaxation in a fixed cell, 4 runs (cell with vacuum): from 26 s (16 atoms, 64 k-points, 4 steps) to 79 s (32 atoms, 40 k-points, 5 steps) on 16 vCPUs (Intel Xeon), summing to 3.5 min.", "r²SCAN single point, 7 runs: from 47 s (4 atoms, 2,448 k-points) to 7.2 min (32 atoms, 84 k-points, cell with vacuum) on 4 vCPUs, summing to 18 min.", "r²SCAN single point, 3 runs (cell with vacuum): from 27 s (16 atoms, 144 k-points) to 58 s (40 atoms, 81 k-points) on 16 vCPUs (Intel Xeon), summing to 2.4 min.", "Together these used 3.5 vCPU-hours.", "These runs were for 5 cuts of its faces together."]}}